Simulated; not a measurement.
{"formula": "Sr5Ga2Sb", "space_group": "I4/mcm", "property": "magnetic moments under pressure", "method": {"name": "r²SCAN, from cells of slightly less and more volume with the shape and atoms relaxed, at 0 K", "program": "dft", "known_error": "In our tests of r²SCAN on three strongly magnetic metals, the net moment's fall with pressure was within 12% of the measured one in two of them, but three times too small in YFe₂, and in 29 crystals whose d ln m/d ln V was 1 or more, another meta-GGA found no magnetic order in half, and typically differed by a factor of two in the rest."}, "notes": ["The values leave out spin–orbit coupling."], "caution": "The crystal's structure or ground state is in some doubt; see the notes after the results.", "structure": {"cell": {"a": 8.505, "c": 15.508}, "sites": [["Sr", "4c", 0, 0, 0], ["Sr", "16l", 0.1751, 0.6751, 0.1405], ["Ga", "8h", 0.3926, 0.8926, 0], ["Sb", "4a", 0, 0, 0.25]], "relaxed_in": "r²SCAN", "starting_structure": "a calculated one from the Alexandria database"}, "values": {"log_moment_slope_with_log_volume": 0.01, "hydrostatic_bulk_modulus_GPa": 28.6}, "ground_state": {"method": "r²SCAN", "program": "dft", "energy_above_hull_meV_per_atom": 3, "magnetic_order": "ferromagnetic", "kind_of_order_is_decided_in_this_method": false}, "notes_on_the_results": {"notes": ["With 2% less and more volume (steps of 0.02 in ln V), and the shape and atoms relaxed, in the same magnetic order, the pressure changes by +0.60 and −0.55 GPa, which is a bulk modulus of 28.6 GPa. Each 1% of volume changes a by 0.28% and c by 0.44%.", "The integral of the spin density's size, which is 0.30 μB per atom, changes by −0.06% when squeezed and by −0.02% when stretched, so d ln m/d ln V is 0.01. The net moment changes by +0.002 and −0.004 μB per formula unit.", "The remaining notes are on the crystal's structure and ground state.", "The magnetic order is undecided, since the lowest states are too close to rank with confidence. DFT often gives a metal weak moments that the real one lacks, so this one's may not be real."]}, "run_times": {"this_property": ["r²SCAN relaxation in a fixed cell, 5 runs (16 atoms, 200 k-points, spin-polarised): from 30 s (2 steps) to 72 s (4 steps) on 16 vCPUs, summing to 4.0 min."]}}